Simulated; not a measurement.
{"formula": "Bi3ScS6", "space_group": "P2_1/m", "property": "phonon spectrum", "method": {"name": "harmonic phonons by finite displacements in r²SCAN+rVV10", "program": "The DFT code for the forces and phonopy 4.13 for the interpolation, with our own scripts for the force constants and sums", "known_error": "In our tests of r²SCAN on insulators without moments, the highest optical frequency at Γ, without any longitudinal shift, was typically 1.3% from the measured one (91 crystals) and the entropy at 298 K 1.2% (62), with nine in ten within about 6 and 4%, but one soft polar mode was 30% too low."}, "notes": ["The force constants are from frozen waves at 8 distinct wavevectors, on a superlattice that is at least 7 Å across.", "The LO–TO splitting is from Born charges and ε∞ found by perturbation theory with r²SCAN.", "The optical frequencies at Γ are without the shift of the longitudinal modes.", "The sums over the modes are given whether or not the crystal survives to each temperature, and leave out anharmonicity and thermal expansion.", "An instability between the calculated wavevectors could be missed, as could a weak one to a uniform strain.", "The Debye temperature is that of a Debye spectrum with the same mean frequency, and can lie far from the usual one, which rests on the sound waves.", "The dispersion's lines are in the reciprocal axes of the conventional cell, and run from Γ up to the wave that doubles the primitive cell. A point with * is interpolated, which is least sure for the lowest branches, and can make a real mode imaginary. At ζ = 0 the longitudinal modes have their shift for that direction. On a superlattice under 10 Å across, a low mode with * can be off by half or more, as one was in our test of HfVGe. Here the interpolation may well make the lowest modes too soft.", "Wavevectors q are in the reciprocal axes of the conventional cell.", "The vibrations are calculated without spin–orbit coupling, which can shift them with such heavy atoms.", "The remaining notes are on the crystal's structure and ground state.", "Without spin–orbit coupling, the gap in r²SCAN+rVV10 of a compound of Pb, Bi or Po can be far wider than the real one, as it is in PbTe and Bi₂Te₃.", "With spin–orbit coupling a gap in r²SCAN+rVV10 is usually too narrow, so it needn't be nearer the real one than the gap without."], "caution": "Some of these results are doubtful; see the notes after them.", "values": {"has_imaginary_modes": null, "highest_frequency_cm-1": 331, "optical_frequencies_at_gamma_cm-1": [13, 30, 41, 43, 44, 46, 47, 51, 61, 62, 63, 74, 79, 84, 101, 106, 107, 110, 110, 116, 118, 130, 140, 149, 151, 160, 165, 170, 171, 178, 181, 195, 196, 200, 207, 214, 222, 223, 223, 228, 228, 236, 240, 244, 252, 252, 255, 256, 268, 283, 288, 288, 300, 306, 320, 322, 329], "highest_longitudinal_frequency_at_gamma_cm-1": 331, "frequencies_at_zone_boundary_cm-1": {"q = (1/2, 0, 0)": [9, 21, 22, 24, 33, 37, 39, 40, 46, 47, 47, 52, 54, 68, 78, 81, 86, 99, 107, 108, 110, 115, 119, 134, 138, 140, 151, 152, 158, 163, 166, 171, 179, 181, 194, 199, 203, 212, 216, 217, 221, 222, 227, 228, 236, 251, 252, 252, 253, 260, 262, 270, 287, 289, 299, 305, 307, 320, 322, 330], "q = (0, 0, 1/2)": [13, 18, 20, 26, 27, 40, 41, 46, 46, 48, 49, 56, 60, 65, 75, 82, 87, 91, 103, 103, 114, 118, 119, 120, 142, 148, 150, 150, 155, 166, 174, 180, 189, 193, 195, 196, 203, 213, 214, 222, 222, 224, 228, 236, 241, 249, 250, 251, 253, 256, 260, 274, 276, 285, 295, 302, 317, 321, 325, 328], "q = (1/2, 0, 1/2)": [13, 14, 26, 27, 28, 36, 39, 40, 46, 47, 48, 50, 72, 75, 76, 81, 83, 96, 100, 103, 109, 114, 115, 131, 133, 141, 147, 153, 160, 166, 173, 181, 182, 183, 194, 198, 200, 210, 216, 217, 223, 228, 229, 236, 240, 246, 251, 253, 254, 257, 262, 270, 283, 287, 295, 303, 315, 316, 325, 330], "q = (1/2, 1/2, 1/2)": [39, 39, 47, 47, 51, 51, 52, 52, 66, 66, 68, 68, 88, 88, 96, 96, 101, 101, 107, 107, 126, 126, 132, 132, 142, 142, 164, 164, 172, 172, 178, 178, 179, 179, 200, 200, 207, 207, 220, 220, 224, 224, 234, 234, 238, 238, 242, 242, 259, 259, 265, 265, 278, 278, 282, 282, 295, 295, 319, 319], "q = (0, 1/2, 1/2)": [40, 40, 49, 49, 51, 51, 53, 53, 58, 58, 70, 70, 90, 90, 99, 99, 102, 102, 104, 104, 126, 126, 133, 133, 138, 138, 163, 163, 170, 170, 176, 176, 181, 181, 198, 198, 208, 208, 218, 218, 222, 222, 229, 229, 243, 243, 249, 249, 260, 260, 263, 263, 278, 278, 282, 282, 295, 295, 319, 319], "q = (1/2, 1/2, 0)": [41, 41, 49, 49, 51, 51, 55, 55, 60, 60, 70, 70, 90, 90, 96, 96, 100, 100, 105, 105, 126, 126, 138, 138, 146, 146, 167, 167, 169, 169, 177, 177, 185, 185, 193, 193, 206, 206, 216, 216, 227, 227, 231, 231, 238, 238, 247, 247, 257, 257, 265, 265, 278, 278, 282, 282, 297, 297, 319, 319], "q = (0, 1/2, 0)": [41, 41, 48, 48, 51, 51, 53, 53, 56, 56, 75, 75, 90, 90, 97, 97, 98, 98, 106, 106, 125, 125, 138, 138, 147, 147, 165, 165, 170, 170, 176, 176, 182, 182, 193, 193, 205, 205, 220, 220, 225, 225, 229, 229, 240, 240, 245, 245, 259, 259, 265, 265, 277, 277, 284, 284, 297, 297, 319, 319]}, "dispersion_cm-1": {"(ζ, 0, 0)": {"ζ = 0": [0, 0, 0, 13, 30, 41, 44, 45, 46, 47, 51, 62, 62, 66, 74, 79, 84, 102, 106, 110, 110, 116, 117, 130, 133, 141, 149, 151, 162, 165, 170, 171, 178, 181, 195, 196, 203, 207, 213, 222, 223, 228, 228, 235, 236, 244, 252, 252, 255, 256, 261, 278, 283, 288, 299, 306, 307, 320, 322, 330], "ζ = 1/4*": [7, 12, 15, 23, 28, 39, 40, 44, 46, 47, 50, 51, 63, 69, 74, 79, 87, 100, 107, 109, 110, 115, 118, 133, 135, 139, 150, 151, 161, 165, 166, 171, 179, 181, 195, 197, 204, 208, 215, 220, 222, 226, 228, 229, 236, 248, 252, 252, 254, 255, 264, 273, 285, 288, 299, 306, 307, 320, 322, 330], "ζ = 1/2": [9, 21, 22, 24, 33, 37, 39, 40, 46, 47, 47, 52, 54, 68, 78, 81, 86, 99, 107, 108, 110, 115, 119, 134, 138, 140, 151, 152, 158, 163, 166, 171, 179, 181, 194, 199, 203, 212, 216, 217, 221, 222, 227, 228, 236, 251, 252, 252, 253, 260, 262, 270, 287, 289, 299, 305, 307, 320, 322, 330]}, "(0, ζ, 0)": {"ζ = 0": [0, 0, 0, 16, 30, 41, 43, 44, 46, 47, 51, 61, 62, 63, 74, 81, 84, 101, 107, 110, 110, 116, 116, 117, 130, 141, 149, 160, 165, 170, 171, 178, 180, 195, 196, 200, 207, 210, 219, 222, 223, 228, 228, 236, 240, 243, 244, 252, 255, 256, 268, 283, 288, 288, 293, 300, 306, 320, 322, 329], "ζ = 1/4*": [15, 33, 34, 40, 50, 54, 56, 60, 61, 67, 76, 77, 79, 80, 83, 85, 96, 96, 106, 107, 117, 135, 136, 142, 154, 155, 159, 166, 166, 174, 176, 177, 185, 186, 192, 196, 207, 210, 212, 220, 220, 226, 234, 234, 239, 241, 244, 248, 250, 262, 265, 269, 276, 277, 286, 293, 293, 303, 318, 323], "ζ = 1/2": [41, 41, 48, 48, 51, 51, 53, 53, 56, 56, 75, 75, 90, 90, 97, 97, 98, 98, 106, 106, 125, 125, 138, 138, 147, 147, 165, 165, 170, 170, 176, 176, 182, 182, 193, 193, 205, 205, 220, 220, 225, 225, 229, 229, 240, 240, 245, 245, 259, 259, 265, 265, 277, 277, 284, 284, 297, 297, 319, 319]}, "(0, 0, ζ)": {"ζ = 0": [0, 0, 0, 13, 30, 41, 44, 44, 46, 47, 51, 61, 62, 64, 74, 79, 84, 102, 106, 110, 110, 115, 116, 128, 141, 146, 149, 151, 165, 170, 171, 178, 181, 195, 196, 198, 204, 207, 213, 222, 223, 224, 228, 236, 240, 244, 252, 252, 255, 255, 256, 275, 283, 288, 289, 306, 315, 320, 322, 331], "ζ = 1/4*": [10, 11, 13, 27, 28, 37, 40, 45, 46, 47, 49, 59, 59, 71, 77, 79, 82, 97, 104, 106, 113, 116, 118, 125, 141, 145, 149, 151, 161, 168, 172, 181, 184, 191, 196, 198, 204, 211, 214, 221, 222, 224, 228, 236, 241, 245, 252, 253, 253, 256, 259, 273, 282, 286, 292, 304, 316, 321, 324, 330], "ζ = 1/2": [13, 18, 20, 26, 27, 40, 41, 46, 46, 48, 49, 56, 60, 65, 75, 82, 87, 91, 103, 103, 114, 118, 119, 120, 142, 148, 150, 150, 155, 166, 174, 180, 189, 193, 195, 196, 203, 213, 214, 222, 222, 224, 228, 236, 241, 249, 250, 251, 253, 256, 260, 274, 276, 285, 295, 302, 317, 321, 325, 328]}}, "density_of_states": {"bin_width_cm-1": 20, "percent_of_modes": [1, 5, 9, 7, 7, 6, 4, 6, 7, 8, 6, 9, 8, 6, 6, 3, 2]}, "mean_frequency_cm-1": 168, "mean_frequency_by_element_cm-1": {"Bi": 79, "Sc": 162, "S": 213}, "debye_temperature_of_the_mean_frequency_K": 321, "widest_gap_cm-1": 0, "zero_point_energy_meV_per_atom": 31.2, "vibrational_free_energy_meV_per_atom": {"50 K": 30, "100 K": 25, "200 K": 4, "298 K": -28, "600 K": -170, "1000 K": -416}, "vibrational_entropy_J_per_K_mol_atoms": {"50 K": 5.6, "100 K": 13.7, "200 K": 26.8, "298 K": 35.8, "600 K": 52.7, "1000 K": 65.3}, "isochoric_heat_capacity_J_per_K_mol_atoms": {"50 K": 8.1, "100 K": 15.6, "200 K": 21.6, "298 K": 23.3, "600 K": 24.5, "1000 K": 24.8}, "isochoric_specific_heat_at_298_K_J_per_g_K": 0.27, "mean_on_site_force_constant_N_per_m": {"Bi": 113, "Sc": 77, "S": 94}, "rms_displacement_along_one_axis_at_298_K_Å": null, "rms_displacement_along_one_axis_at_0_K_Å": null, "rms_displacement_by_axis_at_298_K_Å": null}, "structure": {"cell": {"a": 11.272, "b": 3.857, "c": 11.419, "beta": 103.52}, "sites": [["Bi", "2e", 0.088, 0.25, 0.1649], ["Bi", "2e", 0.3464, 0.25, 0.9143], ["Bi", "2e", 0.8039, 0.25, 0.5087], ["Sc", "2e", 0.4669, 0.25, 0.3221], ["S", "2e", 0.0372, 0.25, 0.3814], ["S", "2e", 0.0751, 0.25, 0.8961], ["S", "2e", 0.4037, 0.25, 0.5437], ["S", "2e", 0.5658, 0.25, 0.8749], ["S", "2e", 0.6855, 0.25, 0.2462], ["S", "2e", 0.7151, 0.25, 0.7014]], "relaxed_in": "r²SCAN+rVV10", "starting_structure": "a calculated one from the Alexandria database"}, "ground_state": {"method": "r²SCAN+rVV10", "program": "dft", "energy_above_hull_meV_per_atom": 84, "magnetic_order": "none"}, "notes_on_the_results": {"notes": ["No mode is imaginary at the wavevectors that were calculated. Between them the interpolation dips to 12i cm⁻¹ in a few modes, which is probably its own error. Calculated directly at q = (0, 1/8, 0), where it gave 12i, the lowest mode is 12 cm⁻¹.", "The zone's boundary is listed only where a wave doubles the cell. The softest mode there has 71% of its kinetic energy on Bi and 26% on S, and moves the atoms mostly along b.", "The spectrum has no gap wider than 6 cm⁻¹.", "The displacements are unsettled and may be far off, and the sums at 50 to 200 K are less sure than the rest, since they rest on the longest waves, which the interpolation makes too soft.", "A mode at Γ or on the zone's boundary is too soft, beside the calculation's noise, to be sure of its frequency or that it's real."]}, "run_times": {"this_property": ["r²SCAN+rVV10 single point, 177 runs: from 10 s (20 atoms, 72 k-points) to 12 min (160 atoms, 9 k-points) on 16 vCPUs, summing to 3.9 h.", "r²SCAN DFPT permittivity and Born charges with their ground state (20 atoms, 48 k-points, further k-points of its own for the field's response): 80 s on 16 vCPUs (AMD EPYC).", "phonopy, phonon spectrum and thermal properties from given force constants (20 atoms): 6 s on 4 vCPUs (AMD EPYC).", "phonopy, phonon density of states from given force constants (20 atoms): 3 s on 4 vCPUs (AMD EPYC).", "phonopy, phonon dispersion from given force constants (20 atoms): 2 s on 4 vCPUs (AMD EPYC).", "Together these used 63 vCPU-hours."]}}